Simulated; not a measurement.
{"formula": "LaIrAl3", "space_group": "I4mm", "property": "electric field gradients and quadrupole couplings", "method": {"name": "r²SCAN", "program": "dft", "known_error": "These runs use's own PAW data, which differ from the ground state's."}, "notes": ["The gradients are for atoms at rest. Vzz is the tensor's principal value of largest size. A coupling is the size of eQVzz/h, for the isotope's tabulated quadrupole moment Q (Stone, IAEA, INDC(NDS)-0833, 2021). A site's number counts its element's sites in the structure's order.", "Spin–orbit coupling is left out, which can move the gradients at and beside Ir. In our tests it moved some heavy elements' by next to nothing, and Bi's in Bi₂Se₃ by over half."], "caution": "Some of these results are doubtful; see the notes after them.", "structure": {"cell": {"a": 4.321, "c": 10.842}, "sites": [["La", "2a", 0, 0, 0], ["Ir", "2a", 0, 0, 0.3661], ["Al", "2a", 0, 0, 0.592], ["Al", "4b", 0, 0.5, 0.2515]], "relaxed_in": "r²SCAN", "starting_structure": "a calculated one from the Open Quantum Materials Database"}, "values": {"sites": {"La": {"Vzz_1e21_V_per_m2": 10.7, "asymmetry": 0.0, "isotope": "139La", "quadrupole_coupling_size_MHz": 53.3, "highest_NQR_line_MHz": 11.4}, "Ir": {"Vzz_1e21_V_per_m2": -0.78, "asymmetry": 0.0, "Vzz_axis": "along c (towards a neighbouring Al)", "isotope": "191Ir", "quadrupole_coupling_size_MHz": 15.3, "highest_NQR_line_MHz": 7.67}, "Al1": {"Vzz_1e21_V_per_m2": -1.53, "asymmetry": 0.0, "isotope": "27Al", "quadrupole_coupling_size_MHz": 5.42, "highest_NQR_line_MHz": 1.63}, "Al2": {"Vzz_1e21_V_per_m2": 3.15, "asymmetry": 0.37, "isotope": "27Al", "quadrupole_coupling_size_MHz": 11.2, "highest_NQR_line_MHz": 3.27}}}, "ground_state": {"method": "r²SCAN", "program": "dft", "energy_above_hull_meV_per_atom": 94, "magnetic_order": "none"}, "notes_on_the_results": {"notes": ["At Ir, a coarser mesh of k-points changes the gradient by 9%.", "By Löwdin's projections in the DFT code, Ir's d orbitals hold 8.23 electrons, and dxy + dx²−y² − (dxz + dyz)/2 − dz² is +0.04, with z along the axis of Vzz. These counts move charge from anions to cations, so they compare only between sites with like neighbours, and to about 0.03 electron. A positive imbalance makes Vzz more positive, but uneven p orbitals, which aren't counted, often outweigh it.", "The gradient at Ir is less sure than the known error says.", "At La, Al1 and Al2, a coarser mesh of k-points may change the gradient by up to a quarter, or by 0.04 × 10²¹ V/m² where it is small."]}, "run_times": {"this_property": ["r²SCAN single point with electric field gradients (5 atoms, 4,000 k-points): 61 s on 4 vCPUs (Intel Xeon).", "r²SCAN single point with electric field gradients on a coarser k-mesh as a check (5 atoms, 1,944 k-points): 14 s on 4 vCPUs (Intel Xeon).", "r²SCAN single point (5 atoms, 864 k-points): 11 s on 4 vCPUs (AMD EPYC).", "Together these used 5.7 vCPU-minutes."]}}